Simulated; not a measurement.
{"formula": "AgIn3P2Te2", "space_group": "P-4m2", "property": "self-trapping of a carrier as a small polaron", "of": {"carrier": "electron"}, "method": {"name": "r²SCAN+rVV10 supercell at one k-point, searched from several distortions in PBEsol, with the carrier's self-interaction avoided by taking its energy from an orbital of the distorted, neutral cell and its forces from a run with a twentieth of it", "program": "VASP 6.6.1, with our DFT code for the permittivities", "known_error": "In 34 cases in oxides and halides, of which only three were free holes, it agreed with measurement on whether a carrier traps itself."}, "notes": ["A starting distortion around a single atom was calculated for In, and for no other element.", "Only a few of the crystal's bonds and sites were distorted, so a trap elsewhere isn't ruled out.", "The values leave out spin–orbit coupling.", "The remaining notes are on the crystal's structure and ground state.", "The ground state's two gaps alone don't show whether spin–orbit coupling has inverted the bands.", "r²SCAN+rVV10 puts Cu's and Ag's filled d levels too high, so such a compound's gap is typically 0.6 to 1.1 eV too narrow, and can close.", "With spin–orbit coupling a gap in r²SCAN+rVV10 is usually too narrow, unless the bands are inverted, so it needn't be nearer the real one than the gap without."], "values": {"trapping_energy_eV": 0.0}, "structure": {"cell": {"a": 4.301, "c": 12.629}, "sites": [["Ag", "1a", 0, 0, 0], ["In", "1d", 0, 0, 0.5], ["In", "2f", 0.5, 0.5, 0.2755], ["P", "2g", 0, 0.5, 0.3877], ["Te", "2g", 0, 0.5, 0.8642]], "relaxed_in": "r²SCAN+rVV10", "starting_structure": "a calculated one, made by putting other elements into a structure from the Materials Project or the Crystallography Open Database and relaxing it with the learned potential PET-OMat"}, "ground_state": {"method": "r²SCAN+rVV10", "program": "our DFT code", "energy_above_hull_meV_per_atom": 25, "magnetic_order": "none"}, "notes_on_the_results": {"notes": ["The supercell has 48 atoms, and its images lie 9.6 Å apart. In that cell, at one mean-value k-point, away from Γ, VASP relaxed three starting distortions with PBEsol, in which none bound the electron, and then the likeliest of them with r²SCAN+rVV10. In r²SCAN+rVV10, at that k-point, the undistorted cell's lowest empty orbital is 55% on In, 22% on P and 18% on Te, counting only what lies within spheres about the atoms, which would miss much of it if it is s-like.", "No self-trapped electron was found. From the likeliest starting structure it spread too far to count as localised in both functionals, even when the forces that it exerts on the atoms were artificially increased. So the trapping energy is given as 0. A large polaron, wider than the cell, isn't ruled out."]}, "run_times": {"this_property": ["Our DFT code, r²SCAN single point, 2 runs (8 atoms): 6 s (36 k-points) and 9 s (144 k-points) on 4 vCPUs (AMD EPYC 9R45).", "Our DFT code, r²SCAN single point with band energies, 3 runs (8 atoms, 100 k-points): from 10 s (bands at 3 k-points) to 29 s (bands at 78 k-points) on 4 vCPUs (Intel Xeon 6975P-C), summing to 51 s.", "Our DFT code, r²SCAN DFPT permittivity and Born charges with their ground state (8 atoms, 36 k-points): 3.2 min on 4 vCPUs (Intel Xeon 6975P-C).", "Our DFT code, r²SCAN DFPT Γ-point phonons with their ground state (8 atoms, 36 k-points): 26 min on 4 vCPUs (Intel Xeon Platinum 8375C)."]}}